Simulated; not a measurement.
{"formula": "NdNi2Al3", "space_group": "P6/mmm", "property": "shifts of the vibrations at Γ with pressure", "method": {"name": "harmonic modes at Γ, from force constants by perturbation theory in r²SCAN, in cells with 2% less and more volume, with the shape and atoms relaxed", "program": "Our DFT code, with our own scripts for the modes and their slopes", "known_error": "In our only test on a metal, Sb, the slope was nearly twice the measured one, while in 14 insulators without moments, half of 62 measured slopes, all under 10 cm⁻¹ per GPa, were met within 0.4."}, "notes": ["A Grüneisen parameter is −d ln ν/d ln V, and a slope is that times the frequency over the bulk modulus, both at zero pressure and 0 K.", "In our tests, two codes' Grüneisen parameters differed by up to 0.15 for lines above 170 cm⁻¹, and mostly by up to 0.4 for those from 90 to 150, and none under 90 was compared. For a line near 90 cm⁻¹ that pressure softens fast, they were −5.9 and −4.4.", "In our tests on 20 non-magnetic metals in r²SCAN, 1.5 times the k-points along each axis changed the highest line's Grüneisen parameter by 3% or less in 18, and by 10 and 14% in the other two.", "The k-points can move a metal's low modes far: in our tests a denser mesh raised one by half in one metal, and made a large imaginary one real in another.", "Our tests of these vibrations against measurement had no crystal with a partly filled 4f shell in the core.", "The remaining notes are on the crystal's structure and ground state.", "Nd is calculated as trivalent, with its 4f electrons held in the core, so their moment and levels are left out. Its PAW file is pslibrary's, regenerated with an added f projector that was set by agreement with VASP."], "caution": "Some of these results are doubtful; see the notes after them.", "values": {"highest_mode_slope_cm-1_per_GPa": 6.8, "highest_mode_gruneisen_parameter": 1.74, "least_gruneisen_parameter_of_modes_from_50_cm-1": 0.21, "modes": [{"frequency_cm-1": 129, "symmetry": "E2g", "allowed_in": "Raman", "gruneisen_parameter": 2.2, "slope_cm-1_per_GPa": 2.4, "kinetic_energy_and_motion": "Ni 100%"}, {"frequency_cm-1": 146, "symmetry": "E1u", "allowed_in": "infrared", "gruneisen_parameter": 1.9, "slope_cm-1_per_GPa": 2.4, "kinetic_energy_and_motion": "Ni 49%, Nd 48%"}, {"frequency_cm-1": 156, "symmetry": "A2u", "allowed_in": "infrared", "gruneisen_parameter": 1.3, "slope_cm-1_per_GPa": 1.7, "kinetic_energy_and_motion": "Nd 57%, Ni 35%"}, {"frequency_cm-1": 179, "symmetry": "B1g", "allowed_in": "neither Raman nor infrared", "gruneisen_parameter": 2.32, "slope_cm-1_per_GPa": 3.6, "kinetic_energy_and_motion": "Ni 100%"}, {"frequency_cm-1": 191, "symmetry": "B1u", "allowed_in": "neither Raman nor infrared", "gruneisen_parameter": 0.21, "slope_cm-1_per_GPa": 0.3, "kinetic_energy_and_motion": "Al 100%"}, {"frequency_cm-1": 198, "symmetry": "E1u", "allowed_in": "infrared", "gruneisen_parameter": 1.44, "slope_cm-1_per_GPa": 2.4, "kinetic_energy_and_motion": "Al 77%"}, {"frequency_cm-1": 261, "symmetry": "E2u", "allowed_in": "neither Raman nor infrared", "gruneisen_parameter": 1.69, "slope_cm-1_per_GPa": 3.8, "kinetic_energy_and_motion": "Al 100%"}, {"frequency_cm-1": 296, "symmetry": "A2u", "allowed_in": "infrared", "gruneisen_parameter": 2.15, "slope_cm-1_per_GPa": 5.5, "kinetic_energy_and_motion": "Al 68%, Ni 31%"}, {"frequency_cm-1": 333, "symmetry": "E1u", "allowed_in": "infrared", "gruneisen_parameter": 1.76, "slope_cm-1_per_GPa": 5.0, "kinetic_energy_and_motion": "Al 97%"}, {"frequency_cm-1": 452, "symmetry": "B2u", "allowed_in": "neither Raman nor infrared", "gruneisen_parameter": 1.74, "slope_cm-1_per_GPa": 6.8, "kinetic_energy_and_motion": "Al 100%"}], "bulk_modulus_GPa": 116, "percent_change_of_axes_for_1_percent_of_volume": {"a": 0.37, "c": 0.27}}, "structure": {"cell": {"a": 5.316, "c": 4.002}, "sites": [["Nd", "1a", 0, 0, 0], ["Ni", "2c", "1/3", "2/3", 0], ["Al", "3g", 0.5, 0, 0.5]], "relaxed_in": "r²SCAN", "starting_structure": "a calculated one from the Materials Project"}, "ground_state": {"method": "r²SCAN", "program": "our DFT code", "energy_above_hull_meV_per_atom": 28, "magnetic_order_without_4f_moments": "none"}, "notes_on_the_results": {"notes": ["If it's really a metal, free electrons largely hide the infrared lines.", "A separate calculation of its harmonic spectrum, by frozen waves, found no imaginary mode at its own wavevectors.", "The remaining notes are on the crystal's structure and ground state.", "The crystal lies 28 meV per atom above another structure of this formula, one built by analogy with a form of LaNi₂Al₃, in space group Cmcm."]}, "run_times": {"this_property": ["Our DFT code, r²SCAN relaxation in a fixed cell, 7 runs (6 atoms, 1,200 k-points, 1 step): 5 to 12 s each on 16 vCPUs (Intel Xeon), summing to 59 s.", "Our DFT code, r²SCAN DFPT Γ-point phonons with their ground state, 3 runs (6 atoms, 1,200 k-points): 6.0 to 6.7 min each on 16 vCPUs (Intel Xeon), summing to 19 min.", "Together these used 5.4 vCPU-hours."]}}